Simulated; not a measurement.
{"formula": "C2H3AgN6O2", "space_group": "P2_1/c", "property": "refractive index and optical absorption", "method": {"name": "r²SCAN+rVV10 by independent particles, moved to HSE06's gap, without excitons, local fields, phonons or spin–orbit coupling", "program": "dft", "known_error": "In our tests on 54 crystals with direct gaps over 1.2 eV, it missed the refractive index measured below the gap by 3% on average, while Abbe numbers were about a quarter too high, and absorption near the edge was often only half the measured."}, "notes": ["Local fields would lower the index and the absorption most for light polarised perpendicular to its layers. In our tests on four layered semiconductors, that index less the one within the layers was 0.2 to 0.6 too high, so a large birefringence may be half the real one, and a small one many times too small or of the wrong sign.", "The onsets share the error of HSE06's gap. In our tests on 80 compounds of Cu or Ag, HSE06 missed the measured gap by 0.35 eV on average, and was usually too narrow.", "The remaining notes are on the crystal's structure and ground state.", "r²SCAN+rVV10 puts Cu's and Ag's filled d levels too high, so such a compound's gap is typically 0.6 to 1.1 eV too narrow, and can close."], "values": {"refractive_index_at_long_wavelengths": 1.89, "electronic_permittivity": 3.56, "refractive_index_at_589_nm": 1.94, "refractive_index_at_589_nm_by_polarisation": {"along c": 1.64, "perpendicular to the bc plane": 2.0, "along b": 2.15}, "birefringence_at_long_wavelengths": 0.445, "birefringence_at_589_nm": 0.504, "abbe_number": 21, "onset_of_direct_absorption_at_1_per_μm_eV": 3.9, "onset_above_band_gap_eV": 0.1, "onset_of_direct_absorption_at_10_per_μm_eV": 4.04, "direct_absorption_at_589_nm_per_μm": 0, "efficiency_of_an_ideal_solar_cell_0.5_μm_thick_by_direct_absorption_percent": 0.1}, "structure": {"cell": {"a": 10.647, "b": 8.397, "c": 6.208, "beta": 102.26}, "sites": [["Ag", "4e", 0.0357, 0.0558, 0.2248], ["C", "4e", 0.2555, 0.5065, 0.237], ["C", "4e", 0.483, 0.088, 0.7548], ["O", "4e", 0.0952, 0.737, 0.0712], ["O", "4e", 0.2358, 0.5891, 0.7356], ["N", "4e", 0.1437, 0.0701, 0.7264], ["N", "4e", 0.1731, 0.2271, 0.7401], ["N", "4e", 0.2045, 0.7304, 0.686], ["N", "4e", 0.2942, 0.2502, 0.7546], ["N", "4e", 0.2921, 0.6607, 0.2575], ["N", "4e", 0.3476, 0.1064, 0.7533], ["H", "4e", 0.4592, 0.65, 0.6044], ["H", "4e", 0.5058, 0.5382, 0.2641], ["H", "4e", 0.5035, 0.1373, 0.604]], "relaxed_in": "r²SCAN+rVV10", "starting_structure": "a measured one from the Crystallography Open Database"}, "ground_state": {"method": "r²SCAN+rVV10", "program": "dft", "energy_above_hull_meV_per_atom": 533, "magnetic_order": "none"}, "notes_on_the_results": {"notes": ["Every transition is moved up by 1.27 eV, which makes the least direct gap 3.82 eV, as in HSE06. The band gap in HSE06 is 3.79 eV, and without phonons nothing is absorbed between the two.", "The transition across r²SCAN+rVV10's least direct gap, at Γ, is forbidden or nearly so: its Kane energy 2|p|²/m is under 0.01 eV. The first transition at that point whose mean Kane energy is 1 eV or more lies 0.72 eV higher.", "Some polarisation reaches 1 per μm at 3.88 eV, and at 4.08 eV all of them do, a spread of 0.20 eV. The first polarisation lies along a and the last perpendicular to the ab plane, 89° apart.", "Up to 11 eV, the mean ε₂, smoothed by 0.1 eV, has 5 peaks, of which the lowest in energy and the most prominent are 1.1 at 4.2 eV, 4.5 at 4.9 eV, 2.1 at 6.8 eV and 2.2 at 9.1 eV."]}, "run_times": {"this_property": ["HSE06 single point with band energies (56 atoms, 24 k-points, bands at 5 k-points): 43 s on 32 vCPUs (AMD EPYC).", "r²SCAN+rVV10 single point with independent-particle optics (56 atoms, 36 k-points, 277 bands, k·p interpolation between the k-points): 52 s on 16 vCPUs (AMD EPYC).", "r²SCAN+rVV10 single point with independent-particle optics (56 atoms, 36 k-points, 1 k-point for the optics, 78 empty bands): 37 s on 16 vCPUs (AMD EPYC).", "Together these used 47 vCPU-minutes."]}}